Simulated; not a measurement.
{"formula": "Cs2RbV3F12", "space_group": "P-1", "property": "lattice thermal conductivity", "of": {"temperature_K": 300}, "method": {"name": "the phonons' Boltzmann equation with three-phonon, four-phonon and isotope scattering but none by spins, and wave-like tunnelling between branches, on forces from r²SCAN+U", "program": "The DFT code, phono3py 4.13 and FourPhonon 1.3, with our own scripts for the force constants", "known_error": "In our test of r²SCAN near 300 K on 7 crystals with such strongly damped phonons, it was typically a factor of 1.4 from the measured value, and mostly too low. None of those was a metal or a magnet, or held hydrogen."}, "notes": ["The crystal is taken as perfectly ordered, and any mixing of its elements on one kind of site, as in a solid solution, would usually lower the conductivity, and greatly if their masses differ widely.", "The conductivity is a mean over directions, for the perfect lattice as it is at 0 K, whether or not that survives to this temperature.", "The force constants were fitted to the forces in 142 randomly displaced supercells, with Born charges found by perturbation theory with PBEsol+U, on the crystal as relaxed in that, with a U of 2.4 eV on V.", "The forces are those of the ferromagnetic state that was calculated, at 0 K. Heat that the spins carry is left out, and so is their scattering of phonons. That scattering would lower the lattice's part, above all where the spins are disordered. In our test at 300 K, MnF₂, MnO and MnTe, and NiO and Fe₂O₃ with a U, came out at 0.7 to 1.4 times their measured conductivities, but Cr₂O₃ at 3.4 times.", "The strongest bonds set the cubic forces' share, which says little of a loosely held atom.", "The carriers' medians are weighted by the heat that each mode carries, and that of the free path needn't be the product of the other two. These medians follow whichever modes still carry the heat, so more scattering can raise them.", "The carriers' speed along a direction is only its part that way, and the figures that name no direction are of the mean.", "Branches are counted from the lowest at each wavevector.", "The phonons' mesh has 343 wavevectors, and a listed mode's share of the heat is that of all its equivalent wavevectors together. The modes nearest Γ also stand for the longer waves that the mesh misses, so their shares, and those of the lowest frequencies, depend on the mesh. The four-phonon rates are sampled at random, so the lifetime and share of a mode that is scattered mostly that way can be far off.", "Tunnelling between branches is in the conductivity, and is left out of the shares of the heat and of the medians.", "An element's sites are numbered in the order in which the structure lists them.", "The heat capacity and the diffusivity too are the vibrations' alone.", "Wavevectors q are in the reciprocal axes of the conventional cell.", "The remaining notes are on the crystal's structure and ground state.", "The crystal's structure is within 0.1 Å of space group C2/m.", "In our tests on five chlorides and bromides, the gap in r²SCAN with a U was up to 1.5 eV too narrow. We have tested no fluoride, whose gap may be several eV too narrow.", "r²SCAN+U can choose the wrong magnetic order, or give one to a crystal that really has none.", "With a U, an order of the d orbitals can distort a crystal far more than it really does."], "caution": "Some of these results are doubtful; see the notes after them.", "values": {"conductivity_W_per_m_K": 0.83, "conductivity_by_axis_W_per_m_K": {"a": 0.64, "b": 0.97, "c": 0.97}, "principal_conductivities_W_per_m_K": [0.5, 0.95, 1.0], "isotopically_pure_conductivity_W_per_m_K": 0.83, "conductivity_in_100_nm_grains_W_per_m_K": 0.8, "conductivity_by_axis_within_one_100_nm_grain_W_per_m_K": {"a": 0.61, "b": 0.94, "c": 0.94}, "frequency_below_which_heat_is_carried_in_100_nm_grains_cm-1": {"50%": 105, "90%": 414}, "percent_of_heat_by_the_lowest_three_branches_in_100_nm_grains": 32, "lattice_thermal_diffusivity_mm2_per_s": 0.4, "isochoric_heat_capacity_MJ_per_m3_K": 2.07, "heat_carriers": {"median_free_path_nm": 1.3, "median_speed_km_per_s": 1.8, "median_lifetime_ps": 0.65, "percent_of_heat_capacity_that_carries_half_the_heat": 5.2}, "heat_carriers_along_the_best_direction": {"median_speed_km_per_s": 1.5, "median_lifetime_ps": 0.62, "percent_of_heat_capacity_that_carries_half_the_heat": 2.7}, "heat_carriers_along_the_worst_direction": {"median_speed_km_per_s": 1.3, "median_lifetime_ps": 2.3, "percent_of_heat_capacity_that_carries_half_the_heat": 0.36}, "frequency_below_which_heat_is_carried_cm-1": {"50%": 94, "90%": 402}, "percent_of_heat_by_frequency_cm-1": {"0 to 100": 52, "100 to 200": 10, "200 to 300": 10, "300 to 400": 17, "400 to 500": 4, "500 to 600": 3, "over 600": 3}, "percent_of_heat_by_branch": {"1": 7, "2": 16, "3": 13, "4": 2, "5": 2, "6": 2, "7 to 54": 58}, "modes_that_carry_the_most_heat": [{"branch": 3, "at": "q = (1/7, 0, 0)", "equivalent_wavevectors": 2, "frequency_cm-1": 24, "speed_km_per_s": 3.1, "lifetime_ps": 12, "percent_of_heat": 3.6}, {"branch": 2, "at": "q = (0, 1/7, 0)", "equivalent_wavevectors": 2, "frequency_cm-1": 18, "speed_km_per_s": 2.1, "lifetime_ps": 16, "percent_of_heat": 2.1}, {"branch": 2, "at": "q = (0, 0, 1/7)", "equivalent_wavevectors": 2, "frequency_cm-1": 17, "speed_km_per_s": 2.1, "lifetime_ps": 16, "percent_of_heat": 2.1}, {"branch": 3, "at": "q = (0, 1/7, 0)", "equivalent_wavevectors": 2, "frequency_cm-1": 30, "speed_km_per_s": 2.8, "lifetime_ps": 7.1, "percent_of_heat": 1.7}, {"branch": 3, "at": "q = (0, 1/7, 1/7)", "equivalent_wavevectors": 2, "frequency_cm-1": 31, "speed_km_per_s": 3.0, "lifetime_ps": 5.5, "percent_of_heat": 1.5}, {"branch": 2, "at": "q = (1/7, 0, 1/7)", "equivalent_wavevectors": 2, "frequency_cm-1": 21, "speed_km_per_s": 2.0, "lifetime_ps": 12, "percent_of_heat": 1.4}, {"branch": 3, "at": "q = (0, 0, 1/7)", "equivalent_wavevectors": 2, "frequency_cm-1": 30, "speed_km_per_s": 3.0, "lifetime_ps": 5.0, "percent_of_heat": 1.3}, {"branch": 2, "at": "q = (1/7, 1/7, 1/7)", "equivalent_wavevectors": 2, "frequency_cm-1": 20, "speed_km_per_s": 2.1, "lifetime_ps": 8.8, "percent_of_heat": 1.2}], "heat_capacity_weighted_anharmonic_linewidth_percent_of_frequency": 6.7, "that_linewidth_without_four_phonon_scattering_percent": 4.4, "cubic_forces_at_classical_thermal_displacements_percent_of_harmonic": 21, "four_phonon_percent_of_heat_carrying_phonons_scattering": 24, "tunnelling_percent_of_conductivity": 43}, "structure": {"cell": {"a": 7.452, "b": 7.494, "c": 7.495, "alpha": 60.28, "beta": 62.68, "gamma": 62.72}, "sites": [["Cs", "2i", 0.1518, 0.6327, 0.6281], ["Rb", "1a", 0, 0, 0], ["V", "1d", 0.5, 0, 0], ["V", "1e", 0.5, 0.5, 0], ["V", "1f", 0.5, 0, 0.5], ["F", "2i", 0.2077, 0.0528, 0.5698], ["F", "2i", 0.208, 0.5693, 0.0521], ["F", "2i", 0.2128, 0.1164, 0.1272], ["F", "2i", 0.4375, 0.1024, 0.7328], ["F", "2i", 0.4401, 0.7218, 0.1016], ["F", "2i", 0.4749, 0.2974, 0.3074]], "relaxed_in": "r²SCAN+U (U = 1 eV on V)", "starting_structure": "a calculated one from the Alexandria database"}, "ground_state": {"method": "r²SCAN+U", "program": "dft", "energy_above_hull_meV_per_atom": 0, "magnetic_order": "ferromagnetic", "kind_of_order_is_decided_in_this_method": false}, "notes_on_the_results": {"notes": ["Those differ slightly, which adds to the error of any difference between the runs, and can by itself fail a check.", "The direction of the lowest principal value lies 2° from the normal to b and c.", "The conductivity would be 25% higher without four-phonon scattering, and 1% lower in the relaxation-time approximation.", "Our own correction for the longest sound waves, which phono3py's mesh samples poorly, gives 6% of the conductivity.", "The grains' walls are taken to scatter every phonon. The conductivity in grains includes 0.35 W/(m K) of tunnelling, which was calculated again with the walls' scattering added to the modes' widths. The values by axis within one grain include tunnelling.", "Tunnelling isn't calculated again for the mean values without four-phonon scattering and with one isotope of each element, but is held at 0.35 W/(m K).", "By the fitted force constants, the lowest optical mode at Γ is 43 cm⁻¹, with 59% of its kinetic energy on Cs, 24% on F (13% on F3) and 11% on V; and the lowest mode of the waves that double the cell, at q = (1/2, 1/2, 0), is 23 cm⁻¹, with 48% of its kinetic energy on F (11% on F1) and 40% on Cs. Under 40 cm⁻¹ the fit can be off by tens of cm⁻¹, and can hide a weak instability. A mode can be low because its atoms are heavy, so these shares needn't show which atom is held most loosely.", "At 300 K its phonons are strongly damped. Heat then also shifts their frequencies, which is left out, and can change the value by a third or more.", "A separate calculation of its harmonic spectrum, by frozen waves, found no imaginary mode at its own wavevectors.", "The remaining notes are on the crystal's structure and ground state.", "The crystal's relaxation moved far from the starting structure.", "The crystal's relaxation began in space group R-3m with 18 atoms in the primitive cell, and didn't keep that symmetry.", "The magnetic order is undecided, since an order that lay near or below parallel spins in rougher runs has no final run on this structure."]}, "run_times": {"this_property": ["Drawing of randomly displaced supercells: 2 s on 4 vCPUs (AMD EPYC).", "r²SCAN+U single point, 145 runs (spin-polarised): from 55 s (54 atoms, 12 k-points) to 13 min (72 atoms, 9 k-points) on 16 vCPUs (Intel Xeon), summing to 7.3 h.", "r²SCAN+U single point, with its SCF unconverged (90 atoms, 6 k-points, spin-polarised): 23 min on 16 vCPUs (Intel Xeon).", "r²SCAN+U single point (90 atoms, 6 k-points, spin-polarised): 34 min on 32 vCPUs (Intel Xeon).", "PBEsol+U single point, 4 runs (18 atoms, 3×3×3 k-mesh, spin-polarised): from 18 s (light settings) to 35 s on 4 vCPUs (Intel Xeon), summing to 1.8 min.", "PBEsol+U search for the lowest filling of the orbitals, 2 runs (18 atoms, 12 k-points, spin-polarised, light settings): 27 s to 2.7 min each on 4 vCPUs (Intel Xeon).", "PBEsol+U relaxation, 2 runs (18 atoms, spin-polarised): 29 s (3×3×3 k-mesh, 7 steps) and 64 s (5×5×5 k-mesh, 2 steps) on 16 vCPUs (Intel Xeon).", "PBEsol+U single point with band energies, 2 runs (18 atoms, 5×5×5 k-mesh, spin-polarised): 33 s (bands at 67 k-points) and 61 s (bands at 156 k-points) on 16 vCPUs (Intel Xeon).", "PBEsol+U DFPT permittivity and Born charges with their ground state (18 atoms, 48 k-points, further k-points of its own for the field's response, spin-polarised): 5.3 min on 16 vCPUs (Intel Xeon).", "phono3py and FourPhonon, phonon Boltzmann transport with three-phonon scattering and randomly sampled four-phonon processes, after a fit of force constants to given forces (18 atoms, 343 three-phonon q-points): 14 min on 16 vCPUs (Intel Xeon).", "Together these used 148 vCPU-hours."]}}